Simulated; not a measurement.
{"formula": "SrAg2TiF8", "space_group": "P2/m", "property": "band gap under pressure", "method": {"name": "r²SCAN, from cells of slightly less and more volume with the shape and atoms relaxed, at 0 K", "program": "dft", "known_error": "In our tests of r²SCAN on nine mostly stiff crystals without moments, the gap's dE/d ln V was on average 1.0 eV from the measured one and its dE/dP 7 meV per GPa, though a soft crystal's error per GPa can be many times that."}, "notes": ["The remaining notes are on the crystal's structure and ground state.", "r²SCAN puts Cu's and Ag's filled d levels too high, so such a compound's gap is typically 1 to 2 eV too narrow, and can close."], "structure": {"cell": {"a": 4.372, "b": 7.307, "c": 5.617, "beta": 95.18}, "sites": [["Ag", "2i", 0, 0.2542, 0], ["Sr", "1g", 0.5, 0, 0.5], ["Ti", "1h", 0.5, 0.5, 0.5], ["F", "2m", 0.0106, 0, 0.2595], ["F", "2n", 0.141, 0.5, 0.2956], ["F", "4o", 0.3763, 0.3069, 0.6942]], "relaxed_in": "r²SCAN", "starting_structure": "a calculated one from the Alexandria database"}, "values": {"gap_slope_with_pressure_meV_per_GPa": -102, "gap_slope_with_log_volume_eV": 3.8, "least_direct_gap_slope_with_log_volume_eV": 3.39, "hydrostatic_bulk_modulus_GPa": 37.3}, "ground_state": {"method": "r²SCAN", "program": "dft", "energy_above_hull_meV_per_atom": 64, "band_gap_eV": 1.92, "magnetic_order": "none"}, "notes_on_the_results": {"notes": ["With 2% less and more volume (steps of 0.02 in ln V), and the shape and atoms relaxed, the pressure changes by +0.80 and −0.69 GPa, which is a bulk modulus of 37.3 GPa. Each 1% of volume changes a by 0.54%, b by 0.00% and c by 0.40%, and the angles too.", "The r²SCAN gap changes by −76 meV when squeezed and by +76 meV when stretched, so dE/d ln V is 3.80 eV and dE/dP is −102.1 meV per GPa.", "The least direct gap changes by −69 meV when squeezed and by +67 meV when stretched, so its dE/d ln V is 3.39 eV and its dE/dP is −91.0 meV per GPa."]}, "run_times": {"this_property": ["r²SCAN relaxation in a fixed cell, 9 runs (12 atoms, 224 k-points): from 10 s (2 steps) to 21 s (5 steps) on 16 vCPUs (AMD EPYC), summing to 2.4 min.", "r²SCAN single point with band energies, 3 runs (12 atoms, 48 k-points): from 9 s (bands at 77 k-points) to 11 s (bands at 80 k-points) on 4 vCPUs (AMD EPYC), summing to 30 s.", "Together these used 40 vCPU-minutes."]}}